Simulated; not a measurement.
{"material": "amorphous SiO₂/largely crystalline HfO₂ with an oxide layer of 50% B and 50% Mg", "family": "dipole layers between amorphous silica and largely crystalline hafnia", "design": {"dopant": "Mg", "codopant": "B", "share": 50}, "added_cations_1e14_per_cm2": {"B": 3.63, "Mg": 3.63}, "method": "Learned potentials made this structure. NEP89 quenched the two films, and PET-MAD relaxed them, and then, with every mass set to 25 u, melted the middle of the stack at 5000 K, held it at 3200 K for 4.5 ps, cooled it to 1400 K in 9 ps and then to 100 K, and relaxed it. r²SCAN at 500 eV (PAW, Γ point, dipole correction) then relaxed it for up to 12 steps, towards 0.12 eV/Å. Atoms tagged 0 stayed where the potentials put them, and those tagged 2 moved as one body. The undoped stacks' and crystalline oxides' values were calculated beforehand in the DFT code, with the same PAW files. A threshold shift is the vacuum step of a blank, which is the same stack with a layer of HfO₂, less this stack's.", "check_against_measurements": "This method missed its check: for six elements, differences between mean shifts were 0.32 V off, where 0.25 was allowed and predicting no change gives 0.44. That supports a large change's direction, and not its size. The other quantities are unchecked.", "limits": "There is no silicon channel, gate metal or fixed charge, and the layer was put at the interface by hand. The potentials have no explicit long-range electrostatics. PET-MAD's energies favour large dipoles more than r²SCAN's do, so it probably exaggerates differences between layers. The slab's free faces can set its gap. The melt's height is fixed by an assumed volume for each oxide, which the added thickness mostly repeats.", "note": "This is one small glass. Its step scatters from glass to glass by 0.6 to 1.2 V, depending on the layer, so only the mean of many is a prediction. A state's shares are as the DFT code divides it among the atoms, and another division would give other shares.", "zero_of_the_shifts": "The blank only adds HfO₂ to HfO₂, which should shift nothing, yet its vacuum step lies 0.26 ± 0.05 V from that of the stack with no layer, for an unknown cause. So the zero of these shifts is unsure by about that much, and those from the blank were mostly more negative than the measured ones. This layer's mean shift is negative from the blank and positive from the stack with no layer, so the calculation doesn't show which way it moves a threshold.", "threshold_shift_of_all_cells_V": {"mean": -0.23, "standard_error": 0.079, "cells": 127, "mean_from_the_stack_with_no_layer": 0.039}, "r2SCAN": {"vacuum_step_hafnia_less_silica_eV": -1.679, "slab_gap_eV": 3.243, "highest_filled_state_shares": {"O": 0.96, "Si": 0.03, "Hf": 0.01, "B": 0.0, "Mg": 0.01}, "lowest_empty_state_shares": {"O": 0.42, "Si": 0.0, "Hf": 0.55, "B": 0.01, "Mg": 0.02}, "threshold_shift_V": 0.071, "largest_force_left_eV_per_angstrom": 1.473, "dopants": {"B": {"effective_coordination_number": 2.96, "oxygen_bond_angstrom": 1.371, "share_of_its_oxygens_on_Si": 0.25, "share_of_its_oxygens_on_Hf": 0.67}, "Mg": {"effective_coordination_number": 4.35, "oxygen_bond_angstrom": 2.04, "share_of_its_oxygens_on_Si": 0.33, "share_of_its_oxygens_on_Hf": 0.73}}, "Si_O_Si_bridges": 42, "oxygens_on_one_Si": 12, "O_O_bonds": 0}, "structure_from_the_learned_potentials": {"cell_angstrom": [10.5, 10.5, 28.0], "elements": "O O O Si O Si O Si O O O Si Si O Si O Si O O Si O O O Si Si O O O Si Si O Si O Si O Si O Si O Si O O Si O Si O O O O Si O O O O O O O O O O Si O Si O Si O O O O O Si O Hf Hf O Hf O O O O O O Hf O Hf Hf O Hf O Hf O O O O O Hf Hf Hf O O Hf O Hf O O O O Hf Hf O O O Hf O O O Hf O O Hf O O O Hf O O O O O O Hf O Hf O O O Hf O O Hf O O Hf O B Mg O O O B B Mg O O O O Mg Mg O O B O", "tags": "111010011010001111101001000000111001010101100100101101010011110010001110222112122122121111221112111212121121212122121122212221212111212212121221111111111111111111", "positions_angstrom": [[2.381, 5.862, 9.738], [3.632, 1.914, 11.666], [4.646, 0.358, 9.741], [3.048, 6.274, 8.348], [5.66, 5.719, 9.695], [3.704, 4.766, 5.882], [3.866, 1.414, 7.393], [4.496, 0.624, 11.333], [0.925, 9.558, 12.305], [5.513, 8.206, 5.268], [6.364, 8.242, 9.887], [8.765, 9.824, 6.2], [5.03, 0.634, 8.21], [2.208, 0.648, 5.444], [2.319, 9.165, 11.455], [8.251, 7.306, 11.476], [5.636, 7.148, 8.907], [4.709, 10.106, 18.052], [8.278, 1.626, 9.757], [8.962, 6.721, 6.392], [2.372, 7.564, 11.58], [8.94, 5.704, 7.671], [10.147, 10.12, 5.356], [1.292, 6.679, 10.641], [7.987, 1.631, 8.187], [7.657, 6.452, 5.421], [0.04, 3.918, 8.828], [5.44, 9.821, 7.318], [5.764, 9.775, 5.711], [8.961, 4.293, 8.468], [3.706, 9.842, 11.978], [6.704, 7.885, 11.461], [1.103, 1.514, 8.862], [3.611, 1.467, 5.792], [2.461, 5.691, 5.279], [9.343, 4.134, 14.759], [8.666, 0.412, 7.39], [7.082, 0.15, 12.839], [1.766, 6.825, 7.526], [0.961, 10.391, 9.002], [6.324, 6.992, 7.465], [8.276, 4.477, 9.868], [3.097, 3.423, 11.715], [6.371, 1.542, 8.26], [6.106, 6.777, 5.86], [8.559, 0.47, 12.102], [8.414, 3.063, 7.538], [5.112, 5.533, 5.456], [2.111, 9.816, 9.972], [1.471, 6.856, 5.917], [10.051, 10.29, 9.988], [10.384, 2.256, 11.047], [4.819, 0.511, 5.116], [2.541, 3.722, 13.203], [8.879, 8.308, 6.796], [4.273, 4.518, 11.573], [3.632, 4.993, 7.503], [3.628, 3.132, 5.47], [0.329, 7.76, 9.974], [0.322, 5.682, 11.46], [9.328, 1.062, 10.8], [5.921, 0.937, 12.044], [1.202, 9.896, 5.862], [1.726, 8.403, 5.383], [5.591, 5.386, 11.311], [1.096, 9.805, 7.467], [4.09, 7.516, 8.546], [7.354, 10.024, 5.384], [7.058, 0.276, 14.452], [2.075, 3.461, 10.477], [0.79, 2.836, 9.776], [10.402, 6.494, 5.65], [4.211, 9.374, 22.45], [9.468, 9.369, 22.462], [5.358, 0.621, 22.884], [3.083, 9.26, 18.777], [9.877, 5.552, 18.165], [0.432, 2.369, 21.066], [5.209, 4.177, 15.197], [5.684, 5.873, 21.065], [5.354, 4.124, 22.88], [1.801, 5.995, 17.038], [4.207, 5.87, 22.45], [8.214, 2.369, 20.879], [5.525, 0.358, 16.391], [1.549, 0.621, 21.348], [4.636, 4.839, 18.032], [0.213, 7.166, 17.462], [7.164, 9.516, 16.945], [3.062, 5.834, 18.702], [0.435, 9.371, 21.067], [8.209, 5.873, 20.879], [7.097, 7.746, 19.179], [9.423, 0.714, 18.922], [1.758, 4.286, 19.091], [1.544, 7.62, 21.344], [6.11, 4.226, 16.923], [3.092, 8.219, 15.631], [3.956, 7.57, 17.754], [2.918, 0.626, 22.823], [0.456, 0.181, 17.734], [0.111, 7.615, 22.878], [0.757, 4.018, 17.348], [5.354, 7.621, 22.881], [3.407, 6.524, 14.752], [9.487, 2.755, 17.278], [8.172, 0.621, 22.841], [3.376, 4.607, 14.736], [4.208, 2.37, 22.452], [1.787, 0.306, 19.188], [2.957, 5.868, 20.861], [6.885, 4.769, 11.979], [1.545, 4.119, 21.345], [2.963, 9.382, 20.862], [3.807, 1.489, 16.221], [5.689, 9.374, 21.071], [7.992, 2.238, 18.736], [8.128, 4.877, 15.664], [2.914, 4.122, 22.818], [9.466, 2.367, 22.462], [0.429, 5.868, 21.062], [9.24, 4.462, 13.249], [8.169, 7.622, 22.836], [6.799, 4.122, 21.361], [0.111, 4.118, 22.88], [2.666, 3.611, 16.354], [2.961, 2.369, 20.862], [9.82, 9.073, 13.95], [2.915, 7.623, 22.813], [9.869, 8.878, 18.084], [8.089, 9.525, 18.801], [7.232, 4.106, 18.992], [9.463, 5.867, 22.461], [6.919, 0.63, 19.273], [8.168, 4.12, 22.835], [8.218, 9.379, 20.88], [8.812, 5.319, 11.553], [0.115, 0.618, 22.882], [1.725, 7.534, 19.209], [6.803, 0.622, 21.365], [0.229, 4.518, 15.474], [5.688, 2.371, 21.072], [6.798, 7.622, 21.362], [6.97, 6.264, 16.995], [2.726, 2.217, 16.507], [9.779, 8.672, 11.288], [4.734, 9.243, 15.503], [6.799, 9.102, 12.482], [9.546, 0.598, 16.198], [8.117, 6.163, 16.2], [9.34, 1.935, 16.102], [8.503, 9.629, 15.282], [1.804, 9.13, 17.108], [1.468, 1.853, 16.98], [1.687, 8.896, 14.452], [6.629, 2.22, 17.111], [8.03, 5.916, 18.931], [5.89, 7.96, 17.494], [9.046, 2.534, 14.943], [5.53, 6.901, 11.971], [0.615, 9.179, 13.652], [9.075, 7.114, 16.114]]}, "structure_after_r2SCAN": {"cell_angstrom": [10.5, 10.5, 28.0], "elements": "O O O Si O Si O Si O O O Si Si O Si O Si O O Si O O O Si Si O O O Si Si O Si O Si O Si O Si O Si O O Si O Si O O O O Si O O O O O O O O O O Si O Si O Si O O O O O Si O Hf Hf O Hf O O O O O O Hf O Hf Hf O Hf O Hf O O O O O Hf Hf Hf O O Hf O Hf O O O O Hf Hf O O O Hf O O O Hf O O Hf O O O Hf O O O O O O Hf O Hf O O O Hf O O Hf O O Hf O B Mg O O O B B Mg O O O O Mg Mg O O B O", "tags": "111010011010001111101001000000111001010101100100101101010011110010001110222112122122121111221112111212121121212122121122212221212111212212121221111111111111111111", "positions_angstrom": [[2.409, 5.895, 9.767], [3.633, 1.839, 11.686], [4.708, 0.35, 9.756], [3.048, 6.274, 8.348], [5.695, 5.687, 9.702], [3.704, 4.766, 5.882], [3.866, 1.414, 7.393], [4.55, 0.59, 11.345], [1.011, 9.757, 12.164], [5.513, 8.206, 5.268], [6.379, 8.199, 9.873], [8.765, 9.824, 6.2], [5.03, 0.634, 8.21], [2.208, 0.648, 5.444], [2.347, 9.2, 11.356], [8.266, 7.129, 11.425], [5.636, 7.114, 8.902], [5.134, 9.162, 17.736], [8.293, 1.608, 9.753], [8.962, 6.721, 6.392], [2.351, 7.609, 11.646], [8.94, 5.704, 7.671], [10.147, 10.12, 5.356], [1.308, 6.682, 10.678], [7.987, 1.631, 8.187], [7.657, 6.452, 5.421], [0.04, 3.918, 8.828], [5.44, 9.821, 7.318], [5.764, 9.775, 5.711], [8.961, 4.293, 8.468], [3.764, 9.774, 11.948], [6.756, 7.765, 11.409], [1.157, 1.528, 8.844], [3.611, 1.467, 5.792], [2.461, 5.691, 5.279], [9.783, 3.522, 14.542], [8.666, 0.412, 7.39], [7.173, 0.044, 12.788], [1.766, 6.825, 7.526], [0.994, 10.407, 8.974], [6.324, 6.992, 7.465], [8.287, 4.45, 9.88], [3.142, 3.369, 11.718], [6.371, 1.542, 8.26], [6.106, 6.777, 5.86], [8.609, 0.437, 12.054], [8.414, 3.063, 7.538], [5.112, 5.533, 5.456], [2.202, 9.807, 9.865], [1.471, 6.856, 5.917], [10.096, 10.281, 9.934], [10.413, 2.234, 11.008], [4.819, 0.511, 5.116], [2.576, 3.653, 13.204], [8.879, 8.308, 6.796], [4.334, 4.419, 11.525], [3.632, 4.993, 7.503], [3.628, 3.132, 5.47], [0.375, 7.783, 10.016], [0.34, 5.682, 11.493], [9.375, 1.03, 10.753], [5.948, 0.862, 12.131], [1.202, 9.896, 5.862], [1.726, 8.403, 5.383], [5.632, 5.312, 11.317], [1.096, 9.805, 7.467], [4.09, 7.516, 8.546], [7.354, 10.024, 5.384], [7.265, 0.004, 14.405], [2.102, 3.452, 10.492], [0.823, 2.84, 9.758], [10.402, 6.494, 5.65], [4.642, 8.537, 22.177], [9.898, 8.532, 22.189], [5.788, -0.216, 22.611], [3.512, 8.348, 18.508], [10.354, 4.82, 17.915], [0.862, 1.532, 20.793], [5.207, 4.025, 15.167], [6.114, 5.036, 20.792], [5.784, 3.287, 22.606], [2.36, 5.082, 16.763], [4.638, 5.033, 22.177], [8.644, 1.532, 20.606], [5.913, -0.331, 16.171], [1.979, -0.216, 21.075], [5.019, 3.856, 17.953], [0.681, 6.319, 17.06], [7.565, 8.751, 16.656], [3.525, 4.975, 18.519], [0.865, 8.534, 20.794], [8.64, 5.036, 20.606], [7.615, 6.948, 18.921], [9.855, -0.092, 18.607], [2.105, 3.424, 18.877], [1.974, 6.783, 21.071], [6.372, 3.519, 16.66], [3.241, 8.188, 14.913], [4.577, 6.645, 18.042], [3.348, -0.211, 22.55], [0.878, -0.659, 17.42], [0.541, 6.778, 22.604], [1.166, 3.181, 17.154], [5.784, 6.784, 22.608], [3.204, 6.37, 14.516], [9.85, 2.039, 17.008], [8.602, -0.216, 22.568], [3.293, 4.419, 14.837], [4.639, 1.533, 22.179], [2.167, -0.582, 18.893], [3.387, 5.03, 20.588], [6.925, 4.707, 12.025], [1.976, 3.282, 21.072], [3.393, 8.545, 20.59], [4.157, 0.724, 16.035], [6.119, 8.537, 20.798], [8.365, 1.451, 18.441], [8.502, 4.038, 15.516], [3.345, 3.285, 22.546], [9.896, 1.53, 22.189], [0.859, 5.031, 20.789], [9.458, 4.02, 13.102], [8.599, 6.784, 22.563], [7.23, 3.284, 21.088], [0.541, 3.281, 22.607], [2.988, 2.81, 16.112], [3.392, 1.532, 20.588], [9.86, 8.74, 13.451], [3.345, 6.786, 22.54], [10.325, 8.035, 17.695], [8.569, 8.719, 18.507], [7.652, 3.307, 18.774], [9.894, 5.03, 22.188], [7.346, -0.201, 18.976], [8.598, 3.283, 22.562], [8.648, 8.542, 20.607], [8.871, 5.149, 11.595], [0.546, -0.219, 22.61], [2.097, 6.696, 18.89], [7.234, -0.215, 21.092], [0.651, 3.994, 15.286], [6.118, 1.534, 20.799], [7.229, 6.785, 21.089], [7.327, 5.487, 16.782], [3.067, 1.45, 16.262], [9.733, 8.585, 11.324], [5.054, 8.807, 15.023], [6.922, 9.016, 12.371], [9.874, -0.104, 15.936], [8.466, 5.353, 15.984], [9.808, 1.242, 15.816], [8.688, 9.134, 14.973], [2.352, 8.316, 16.739], [1.809, 1.04, 16.708], [1.592, 9.155, 14.35], [6.951, 1.522, 16.853], [8.487, 5.101, 18.671], [6.305, 7.212, 17.379], [9.758, 1.873, 14.616], [5.56, 6.832, 11.973], [0.634, 9.228, 13.4], [9.437, 6.278, 15.832]]}, "run_times": ["melt and quench of 2 cells with the learned potential PET-MAD, 64 runs (162 atoms): 2,674 to 4,575 s each on 4 vCPUs (AMD EPYC, Intel Xeon).", "r²SCAN relaxation, 128 runs (162 atoms): 99 to 1,332 s each on 16 vCPUs (AMD EPYC, Intel Xeon).", "HSE06 single point, 4 runs (162 atoms): 365 to 832 s each on 16 vCPUs (AMD EPYC, Intel Xeon)."]}